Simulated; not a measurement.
{"formula": "RbCeMgTe3", "space_group": "Cmcm", "property": "electric field gradients and quadrupole couplings", "method": {"name": "r²SCAN+rVV10", "program": "dft", "known_error": "In our tests on 74 crystals, none a known magnet or with a U, 83 quadrupole couplings lay typically 10% from the measured ones, but small ones can be far off, and in four salts with nearly degenerate d orbitals Fe's Mössbauer splittings were mostly 1.6 to 3 times too large."}, "notes": ["The gradients are for atoms at rest. Vzz is the tensor's principal value of largest size. A coupling is the size of eQVzz/h, for the isotope's tabulated quadrupole moment Q (Stone, IAEA, INDC(NDS)-0833, 2021). A site's number counts its element's sites in the structure's order.", "Spin–orbit coupling is left out, which can move the gradients at and beside Ce and Te. In our tests it moved some heavy elements' by next to nothing, and Bi's in Bi₂Se₃ by over half.", "The gradients are those of the magnetic state, whose order, uneven filling of the orbitals or slight distortion can give a site a gradient or an asymmetry that the structure's symmetry forbids. Where it makes a site's atoms differ, the largest is given. An NQR line leaves out the hyperfine field of that order, which would split it.", "The remaining notes are on the crystal's structure and ground state.", "r²SCAN leaves the 4f electron of trivalent Ce at the Fermi level, which can make an insulator a metal. A partly filled 4f shell has several states in r²SCAN, and a calculation can end in one that is up to 0.1 eV per atom above the lowest.", "r²SCAN+rVV10 can choose the wrong magnetic order, or give one to a crystal that really has none."], "caution": "Some of these results are doubtful; see the notes after them.", "structure": {"cell": {"a": 4.629, "b": 15.857, "c": 12.187}, "sites": [["Rb", "4c", 0, 0.253, 0.25], ["Ce", "4a", 0, 0, 0], ["Mg", "4c", 0, 0.5367, 0.25], ["Te", "4c", 0, 0.9328, 0.25], ["Te", "8f", 0, 0.3683, 0.5603]], "relaxed_in": "r²SCAN+rVV10", "starting_structure": "a calculated one from the Open Quantum Materials Database"}, "values": {"sites": {"Rb": {"Vzz_1e21_V_per_m2": 0.32, "asymmetry": 0.85, "isotope": "87Rb", "quadrupole_coupling_size_MHz": 1.03, "highest_NQR_line_MHz": 0.573}, "Ce": {"Vzz_1e21_V_per_m2": null}, "Mg": {"Vzz_1e21_V_per_m2": -0.96, "asymmetry": 0.07, "Vzz_axis": "along c", "isotope": "25Mg", "quadrupole_coupling_size_MHz": 4.6, "highest_NQR_line_MHz": 1.38}, "Te1": {"Vzz_1e21_V_per_m2": 8.91, "asymmetry": 0.63}, "Te2": {"Vzz_1e21_V_per_m2": 12.4, "asymmetry": 0.01}}}, "ground_state": {"method": "r²SCAN+rVV10", "program": "dft", "energy_above_hull_meV_per_atom": 11, "magnetic_order": "antiferromagnetic"}, "notes_on_the_results": {"notes": ["In 10²¹ V/m², Vzz comes out as +5.58 (asymmetry 0.31) at Ce. That isn't given as a value, since the f shell may be partly filled, and this calculation can't be relied on for which of its orbitals are filled.", "Where the asymmetry is near 1, Vzz's sign and axis say little.", "The remaining notes are on the crystal's structure and ground state.", "Beside the open 4f shell of trivalent Ce, the gap in r²SCAN+rVV10 usually opens at the 4f levels, and one of this size was typically a third of HSE06's in our tests."]}, "run_times": {"this_property": ["r²SCAN+rVV10 single point with electric field gradients (24 atoms, 48 k-points, spin-polarised): 2.7 min on 16 vCPUs (Intel Xeon)."]}}